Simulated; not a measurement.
{"formula": "FeCu3", "space_group": "P-6m2", "property": "orbital make-up of the electronic states", "method": {"name": "r²SCAN, with Löwdin's projections of the states", "program": "our DFT code", "known_error": "In our tests on 61 crystals, our DFT code and VASP agreed within 0.05 eV on a centre and 1 point on a share nine times in ten, but another choice of orbitals often changes a share by 10 to 60% of itself, and typically moves a centre by 0.1 eV, or by 0.3 for an early metal's d and 0.7 for a metal's p."}, "notes": ["Our DFT code projects the states on free atoms' orbitals, made orthogonal by Löwdin's method, and our own script averages over energy, so counts and shares are approximate.", "A shell's centre is the mean energy of the middle 80% of its filled states, over all its element's atoms, and its marks are the means around their 10% and 90% points. Its count includes its share of the bonds, so a formally empty shell has one too.", "Energies are from the Fermi level, and states are counted down to −12 eV. A shell may have gaps between its marks, so its centre is a mean and needn't be a level. Weight in a distant band can pull a mark far out, and the centre too.", "Densities of states are of both spins, and are converged to about 5%, except beside narrow peaks and in dips. Those at the Fermi level are averaged over about 0.1 eV, so beside a steep edge they take in its tail.", "The remaining notes are on the crystal's structure and ground state.", "r²SCAN puts the magnetic metals Cr, Fe and Co too low in energy beside many of their compounds, so one that has been made can seem unstable, most of all where that element is among its competing phases.", "r²SCAN can give a metal moments that are too large, or that the real one lacks, and can choose the wrong order."], "caution": "Some of these results are doubtful; see the notes after them.", "structure": {"cell": {"a": 2.528, "c": 8.409}, "sites": [["Fe", "1a", 0, 0, 0], ["Cu", "1b", 0, 0, 0.5], ["Cu", "2h", "1/3", "2/3", 0.2526]], "relaxed_in": "r²SCAN", "starting_structure": "a calculated one from the Alexandria database"}, "values": {"filled_shells": {"Fe 3d": {"electrons_per_atom": 6.8, "centre_eV": -2.79, "lower_mark_eV": -4.9, "upper_mark_eV": -0.7}, "Cu 3d": {"electrons_per_atom": 9.8, "centre_eV": -3.04, "lower_mark_eV": -4.6, "upper_mark_eV": -1.8}}, "states_at_the_fermi_level_per_eV_per_atom": 0.42, "mean_states_per_eV_per_atom_in_ranges_from_the_fermi_level": {"−1.5 to 0 eV": 0.59, "−0.3 to 0 eV": 0.55, "0 to 0.3 eV": 0.42, "0 to 1.5 eV": 0.44}, "shares_at_the_fermi_level_percent": {"Fe 3d": 40, "Cu 3d": 18, "the rest": 42}, "states_at_the_fermi_level_per_eV_per_atom_of_its_element": {"Fe 3d": 0.67, "Cu 3d": 0.1}}, "ground_state": {"method": "r²SCAN", "program": "our DFT code", "energy_above_hull_meV_per_atom": 95, "magnetic_order": "ferromagnetic"}, "notes_on_the_results": {"notes": ["Within 1.5 eV of the Fermi level the density of states, per eV and atom and averaged over about 0.1 eV, is highest (0.87) at the lower end of that range. Within 1.5 eV of the Fermi level it is lowest (0.30) at +1.05 eV.", "The rest of the states lies in shells that aren't named, such as most elements' outer s, or in no orbital, as between the atoms. At the Fermi level it is so large that the named shells are a poor description. Most metals' empty p shells aren't projected on, so their neighbours' counts and shares take in part of that weight."]}, "run_times": {"this_property": ["Our DFT code, r²SCAN single point with density of states (4 atoms, 1,280 k-points, 7,200-point k-mesh for the density of states, spin-polarised): 2.4 min on 4 vCPUs (Intel Xeon)."]}}